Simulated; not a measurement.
{"formula": "Cs3KRe2O8", "space_group": "C2/m", "property": "magnetic ground state among collinear orders", "method": {"name": "r²SCAN", "program": "dft", "known_error": "On insulators without a U in our tests, it told rightly whether a magnet has a net moment or is an antiferromagnet in 124 of 135, missed measured ordered moments by 0.4 μB on average, and gave an order to 9 of 22 that really have none. Its competing phases and elements may have used any of our builds. Put on one zero, their energies agreed within 0.13 meV per atom in nine of ten, but about one magnetic run in fifty ended in another state."}, "notes": ["The moments are spins alone, and a site's is that within a sphere whose radius is about 0.4 of its atom's shortest bond.", "A label such as O2 counts that element's sites, in the structure's order.", "The values with spin–orbit coupling rest on a further run, with no atom moved and the spins started along c. All the others leave it out."], "caution": "Some of these results are doubtful; see the notes after them.", "structure": {"cell": {"a": 11.196, "b": 6.492, "c": 8.422, "beta": 92.39}, "sites": [["Cs", "2a", 0, 0, 0], ["Cs", "4i", 0.336, 0, 0.6666], ["K", "2c", 0, 0, 0.5], ["Re", "4i", 0.3322, 0, 0.2171], ["O", "4i", 0.191, 0, 0.3098], ["O", "4i", 0.3489, 0, 0.01], ["O", "8j", 0.1046, 0.2617, 0.715]], "relaxed_in": "r²SCAN", "starting_structure": "a calculated one from the Alexandria database"}, "values": {"magnetic_order": "antiferromagnetic", "kind_of_order_is_decided_in_this_method": true, "net_moment_μB_per_formula_unit": 0.0, "site_moments_μB": {"Re": [0.29, -0.29], "O2": [0.06, -0.06], "O3": [0.07, -0.07], "O1": [0.06, -0.06]}, "with_spin_orbit": {"sizes_of_spin_moments_μB": {"Re": 0.28}}, "without_it_on_the_same_k_points": {"sizes_of_spin_moments_μB": {"Re": 0.29}}, "list_of_orders_from_another_structure_or_filling": [{"order": "the ground state's order (spins opposed in all of the Re–Re pairs at 5.17 Å, all at 5.35 Å and all at 5.94 Å)", "energy_meV_per_magnetic_atom": -4.1}, {"order": "spins opposed in none of the Re–Re pairs at 5.17 Å, all at 5.35 Å and all at 5.94 Å", "energy_meV_per_magnetic_atom": -3.9}, {"order": "spins opposed in all of the Re–Re pairs at 5.17 Å, all at 5.35 Å and none at 5.94 Å", "energy_meV_per_magnetic_atom": -3.7}, {"order": "spins opposed in none of the Re–Re pairs at 5.17 Å, none at 5.35 Å and all at 5.94 Å", "energy_meV_per_magnetic_atom": -0.3}, {"order": "parallel spins", "energy_meV_per_magnetic_atom": 0}]}, "ground_state": {"method": "r²SCAN", "program": "dft", "energy_above_hull_meV_per_atom": 27}, "notes_on_the_results": {"notes": ["By their coarse meshes of k-points, the list's energies can be several meV off.", "The runs in the list of orders had another structure, spin state or filling of the orbitals than the ground state, so their energies don't measure the coupling of its spins.", "The crystal's relaxation began in space group P-3m1 with 14 atoms in the primitive cell, and didn't keep that symmetry.", "Spins are opposed in all of the Re–Re pairs at 5.17 Å and in all at 5.35 Å. The spins form alternating (001) layers, 3.6 to 4.8 Å apart.", "This is the lowest state found from 17 collinear starts. The list's distances and energies, per Re, are from rougher runs with fewer k-points, on one structure close to the final one. With the two compared states relaxed and with the full k-points, this state lies 4.1 meV per Re below parallel spins. The list leaves out further states, from 0.0 up.", "The starting structure's symmetry leaves electrons in a partly filled degenerate level, so strains that split it were tried too, and led to this state.", "Parallel spins gain 204 meV per Re on leaving the crystal's symmetry, under which the electrons share a degenerate level's orbitals equally. That comes from filling some of those orbitals rather than others, together with the distortion, and mostly from the filling if the atoms hardly move. The comparison of the orders allows for it.", "Where a spin is spread over several atoms, as here, the gap in r²SCAN was typically about half of HSE06's in our tests."]}}